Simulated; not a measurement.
{"formula": "CsAgTe2", "space_group": "C2/m", "property": "refractive index and optical absorption", "method": {"name": "r²SCAN+rVV10 by independent particles, moved to HSE06's gap, without excitons, local fields, phonons or spin–orbit coupling", "program": "dft", "known_error": "In our tests on 54 crystals with direct gaps over 1.2 eV, it missed the refractive index measured below the gap by 3% on average, while Abbe numbers were about a quarter too high, and absorption near the edge was often only half the measured."}, "notes": ["Local fields, which are strong in a molecule or a molecular ion, would lower the index most along its bonds, and can halve the birefringence. If p, d or f levels of Te form a band edge, spin–orbit coupling mixes them, which can shrink the spread between polarisations.", "The onsets share the error of HSE06's gap. In our tests on 80 compounds of Cu or Ag, HSE06 missed the measured gap by 0.35 eV on average, and was usually too narrow.", "Coordinates of k are in the reciprocal axes of the conventional cell.", "The remaining notes are on the crystal's structure and ground state.", "r²SCAN+rVV10 puts Cu's and Ag's filled d levels too high, so such a compound's gap is typically 0.6 to 1.1 eV too narrow, and can close.", "With spin–orbit coupling a gap in r²SCAN+rVV10 is usually too narrow, so it needn't be nearer the real one than the gap without."], "caution": "Some of these results are doubtful; see the notes after them.", "values": {"refractive_index_at_long_wavelengths": 2.86, "electronic_permittivity": 8.16, "refractive_index_at_589_nm": 2.91, "refractive_index_at_589_nm_by_polarisation": {"perpendicular to the ab plane": 2.32, "along b": 2.74, "along a": 3.54}, "birefringence_at_long_wavelengths": 1.02, "birefringence_at_589_nm": 1.219, "abbe_number": null, "onset_of_direct_absorption_at_1_per_μm_eV": 1.0, "onset_above_band_gap_eV": 0.17, "onset_of_direct_absorption_at_10_per_μm_eV": 1.62, "direct_absorption_at_589_nm_per_μm": 15, "efficiency_of_an_ideal_solar_cell_0.5_μm_thick_by_direct_absorption_percent": 24.2}, "structure": {"cell": {"a": 10.73, "b": 7.267, "c": 7.527, "beta": 96.12}, "sites": [["Cs", "4i", 0.2197, 0, 0.6982], ["Ag", "4g", 0, 0.2998, 0], ["Te", "4i", 0.1319, 0, 0.179], ["Te", "4i", 0.3929, 0, 0.2716]], "relaxed_in": "r²SCAN+rVV10", "starting_structure": "a calculated one from the Alexandria database"}, "ground_state": {"method": "r²SCAN+rVV10", "program": "dft", "energy_above_hull_meV_per_atom": 20, "magnetic_order": "none"}, "notes_on_the_results": {"notes": ["Every transition is moved up by 0.43 eV, which makes the least direct gap 1.00 eV, as in HSE06. The band gap in HSE06 is 0.83 eV, and without phonons nothing is absorbed between the two.", "The transition across r²SCAN+rVV10's least direct gap, at a point near k = (0.85, 0, 0.11), is allowed: its Kane energy 2|p|²/m is 1.06 eV, as a mean over polarisations.", "Some polarisation reaches 1 per μm at 1.00 eV, and at 1.50 eV all of them do, a spread of 0.50 eV. The first polarisation lies at 47° from c and the last at 38° from c, 85° apart.", "Up to 8 eV, the mean ε₂, smoothed by 0.1 eV, has peaks of 7.0 at 4.0 eV and 8.3 at 5.7 eV.", "Light of 589 nm lies above the direct gap, so the index there is the real part of a complex one, which we haven't tested and which can change fast with the wavelength. The mean index doesn't rise from 656 nm to 486, where it is 2.84 and 2.80, so it has no Abbe number.", "Sunlight (AM1.5G) offers 52.7 mA/cm² above the band gap of 0.83 eV, of which a film 500 nm thick on a mirror, with no reflection at its front, absorbs 48.2 by direct transitions. With only the radiative loss of a perfect absorber with that gap, a film's efficiency would be 24.2%.", "Spin–orbit coupling, which is left out, narrows the least direct gap by 0.15 eV, and may move the onsets by as much."]}, "run_times": {"this_property": ["HSE06 single point with band energies (8 atoms, 75 k-points, bands at 5 k-points): 27 s on 16 vCPUs (AMD EPYC).", "HSE06 single point (8 atoms, 75 k-points): 37 s on 16 vCPUs (AMD EPYC).", "r²SCAN+rVV10 single point with independent-particle optics (8 atoms, 128 k-points, 64-point k-mesh for the optics, 110 bands, k·p interpolation between the k-points): 2.1 min on 4 vCPUs (Intel Xeon).", "r²SCAN+rVV10 single point with independent-particle optics (8 atoms, 128 k-points, 1 k-point for the optics, 15 empty bands): 66 s on 4 vCPUs (Intel Xeon).", "Together these used 30 vCPU-minutes."]}}